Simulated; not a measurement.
{"material": "TaNi₂ on AlN(000-1)", "family": "contacts to nitride semiconductors", "design": {"semiconductor": "AlN", "face": "(000-1)", "contact": "TaNi2"}, "name": "TaNi₂ on AlN(000-1)", "semiconductor": "AlN", "semiconductor_face": "(000-1)", "contact": "TaNi2", "contact_structure": "relaxed from COD 1522278", "contact_space_group": "I4/mmm", "spin": "none, so any magnetic order is left out", "terminating_element": null, "segregated_element": null, "method": "Periodic cells of alternating semiconductor and contact, each with two interfaces and its own orientation of the contact, which takes the strain. The learned potential PET-MAD chose each cell's endings and arrangement. Our DFT code then relaxed all but the semiconductor's middle in r²SCAN (PAW, 480 eV). A barrier joins r²SCAN's Fermi level to the bulk's HSE06 band edges through the electrostatic potential in that middle, with spin–orbit coupling in the valence edge. It is the named face's, and the interface energy is the mean of that face's and the opposite one's. The interface energy is against the bulk semiconductor and the strained contact, whose strain energy is the learned potential's, at the chemical potentials given, which are in the middle of any range that is left free, and against the pure element for any added atoms. That with no reservoir has each cell at the potentials that favour it least, of those that the two crystals allow. A relaxation has settled once its forces are under 0.12 eV/Å and the next step promises under 0.03 eV, or once they are under 0.35 eV/Å and two steps have gained under 0.03 eV.", "check_against_measurements": {"summary": "This method failed its comparison with measurements on such contacts. Against published electron barriers of 13 contacts on GaN and AlN, it was 1.16 eV off (root mean square), though studies of n-type and p-type layers differ by more than that among themselves. Within one study, the difference between two contacts was 1.00 eV off, which is worse than the 0.42 eV of predicting none. AlGaN₂, BN, most compounds and interface energies are unchecked. That comparison came before the search was made to favour stoichiometric faces, and a rerun of most of its cases was still worse than predicting none. The calculated gaps of GaN and AlN are 3.15 and 5.61 eV, against a measured 3.43 (Liu et al., MRS Proceedings) and 6.02 (Physical Review B 82, 075208, 2010). So these values are this method's, and aren't known to be a real contact's.", "properties": {}}, "notes": ["on this polar face the barrier is rough, as the potential's slope in the semiconductor's middle is followed in a straight line to the face", "every interface is clean and at 0 K; the search lets the outer 3 to 4 Å of each crystal mix, which for a reactive metal can take up most or all of the contact, as that may be only 11 Å thick", "the search is short and can miss the lowest arrangement, and the barriers have no image lowering or band bending", "the k-mesh is shifted to leave out the zone's centre, so states at a band's very edge aren't sampled; a negative barrier means that the Fermi level lies in the band, and its size is rough", "VASP supplied the band edges' small steps from the k-mesh to the true extrema, and the spin–orbit shift", "in choosing the cells, any more or less N than a stoichiometric face has was priced at whichever end of the semiconductor's range of chemical potentials favours it least", "the search could add or remove outer atoms, so the element that meets the contact needn't be the one that usually ends this face"], "electron_barrier_eV": 2.35, "hole_barrier_eV": 3.26, "hse06_band_gap_eV": 5.61, "interface_energy_J_per_m2": 2.36, "interface_energy_with_no_reservoir_J_per_m2": 2.38, "values_are": "means over the cells", "cells_without_a_result": 0, "barrier_standard_error_eV": 0.19, "barrier_standard_error_is": "from the 0.27 eV by which such a contact's cells usually scatter", "chemical_potentials_against_the_elements_eV": {"Al": -1.63, "N": -1.63, "Ta": -0.48, "Ni": -0.24}, "cells": [{"contact_face": "(110)", "contact_strains_percent": [4.8, 3.1], "area_angstrom2": 75.2, "formula": "Al81N81Ni56Ta28", "electron_barrier_eV": 2.45, "hole_barrier_eV": 3.16, "interface_energy_J_per_m2": 2.33, "rough_electron_barrier_at_the_opposite_face_eV": 2.57, "k_mesh": [4, 4, 1], "largest_force_eV_per_angstrom": 0.062, "relaxation_settled": true, "thickest_mixed_layer_angstrom": 0.0, "contact_atoms": 84, "contact_atoms_over_3.6_angstrom_from_the_semiconductors": 60, "structure_from_the_learned_potential": {"lattice_angstrom": [[9.318, 0.0, 0.0], [4.659, 8.069, 0.0], [2.496, 0.484, 37.713]], "species": ["Ni", "Ta", "Ta", "Ni", "Ta", "Ni", "Ni", "Ta", "Ni", "Ni", "Ni", "Ni", "Ni", "Ni", "Ta", "Ta", "Ta", "Ta", "Ni", "Ni", "Ni", "Ni", "Ni", "Ni", "Al", "Al", "Al", "Al", "Al", "Al", "Al", "Al", "Al", "N", "N", "N", "N", "N", "N", "N", "N", "N", "Al", "Al", "Al", "Al", "Al", "Al", "Al", "Al", "Al", "N", "N", "N", "N", "N", "N", "N", "N", "N", "Al", "Al", "Al", "Al", "Al", "Al", "Al", "Al", "Al", "N", "N", "N", "N", "N", "N", "N", "N", "N", "Al", "Al", "Al", "Al", "Al", "Al", "Al", "Al", "Al", "N", "N", "N", "N", "N", "N", "N", "N", "N", "Al", "Al", "Al", "Al", "Al", "Al", "Al", "Al", "Al", "N", "N", "N", "N", "N", "N", "N", "N", "N", "Al", "Al", "Al", "Al", "Al", "Al", "Al", "Al", "Al", "N", "N", "N", "N", "N", "N", "N", "N", "N", "Al", "Al", "Al", "Al", "Al", "Al", "Al", "Al", "Al", "N", "N", "N", "N", "N", "N", "N", "N", "N", "Al", "Al", "Al", "Al", "Al", "Al", "Al", "Al", "Al", "N", "N", "N", "N", "N", "N", "N", "N", "N", "Al", "Al", "Al", "Al", "Al", "Al", "Al", "Al", "Al", "N", "N", "N", "N", "N", "N", "N", "N", "N", "Ta", "Ni", "Ta", "Ta", "Ta", "Ni", "Ni", "Ni", "Ni", "Ni", "Ni", "Ni", "Ni", "Ni", "Ni", "Ni", "Ni", "Ni", "Ta", "Ni", "Ta", "Ta", "Ni", "Ta", "Ta", "Ta", "Ta", "Ta", "Ni", "Ni", "Ni", "Ni", "Ni", "Ni", "Ni", "Ni", "Ta", "Ta", "Ta", "Ta", "Ni", "Ni", "Ni", "Ni", "Ni", "Ni", "Ni", "Ni", "Ta", "Ta", "Ta", "Ta", "Ni", "Ni", "Ni", "Ni", "Ni", "Ni", "Ni", "Ni"], "cartesian_positions_angstrom": [[7.268, 6.724, -14.868], [2.814, 1.395, -14.822], [7.466, 1.334, -14.747], [7.292, 4.035, -14.806], [9.796, 5.361, -14.755], [2.686, 4.054, -14.742], [11.973, 6.722, -14.723], [5.137, 5.362, -14.73], [4.977, -0.019, -14.78], [0.314, -0.015, -14.755], [9.648, 2.7, -14.754], [5.013, 2.686, -14.719], [7.754, 8.025, -12.845], [7.833, 2.762, -12.746], [12.302, 5.387, -12.642], [7.677, 5.454, -12.729], [10.048, 1.321, -12.685], [5.25, 1.269, -12.662], [10.077, 6.717, -12.604], [5.396, 6.729, -12.582], [3.088, 2.716, -12.593], [10.088, 4.041, -12.554], [5.449, 4.023, -12.546], [7.735, -0.008, -12.529], [3.1, 0.004, -10.457], [9.415, 5.354, -10.34], [10.953, 8.0, -10.322], [10.901, 2.778, -10.322], [13.902, 8.005, -10.302], [6.116, 5.359, -10.311], [7.768, 2.682, -10.3], [4.632, 2.785, -10.314], [3.108, 5.38, -9.452], [7.767, 6.238, -9.816], [4.695, 0.915, -9.822], [1.522, 0.917, -9.802], [9.328, 3.592, -9.637], [6.205, 3.591, -9.636], [7.762, 0.892, -9.614], [10.846, 6.289, -9.543], [4.686, 6.292, -9.53], [3.107, 3.557, -9.537], [7.767, 6.26, -7.84], [4.673, 0.903, -7.841], [1.538, 0.906, -7.833], [9.308, 3.582, -7.746], [6.222, 3.58, -7.743], [7.763, 0.909, -7.733], [10.782, 6.326, -7.641], [4.747, 6.328, -7.632], [3.105, 3.485, -7.636], [7.766, 8.069, -7.274], [3.106, 5.379, -7.279], [6.252, 5.372, -7.156], [4.684, 2.658, -7.158], [6.196, 0.034, -7.154], [9.28, 5.372, -7.156], [10.845, 2.661, -7.153], [0.014, 0.036, -7.149], [7.765, 2.692, -7.156], [0.008, 0.02, -5.249], [10.856, 2.674, -5.251], [12.424, 5.379, -5.27], [7.766, 8.069, -5.309], [4.675, 2.673, -5.253], [6.235, 5.374, -5.252], [10.864, 8.089, -5.251], [7.766, 2.691, -5.259], [9.298, 5.375, -5.253], [7.764, 0.898, -4.678], [9.316, 3.585, -4.677], [10.873, 6.273, -4.715], [1.567, 0.889, -4.682], [3.107, 3.588, -4.717], [4.657, 6.273, -4.717], [4.646, 0.889, -4.682], [6.214, 3.585, -4.678], [7.766, 6.29, -4.682], [7.765, 0.897, -2.781], [9.318, 3.586, -2.781], [10.871, 6.276, -2.781], [1.553, 0.897, -2.781], [3.106, 3.586, -2.781], [4.659, 6.276, -2.781], [4.659, 0.897, -2.781], [6.212, 3.586, -2.781], [7.765, 6.276, -2.781], [0.0, 0.0, -2.193], [10.871, 2.69, -2.193], [12.424, 5.38, -2.193], [7.765, 8.069, -2.193], [4.659, 2.69, -2.193], [6.212, 5.38, -2.193], [10.871, 8.069, -2.193], [7.765, 2.69, -2.193], [9.318, 5.38, -2.193], [0.0, 0.0, -0.294], [10.871, 2.69, -0.294], [12.424, 5.38, -0.294], [7.765, 8.069, -0.294], [4.659, 2.69, -0.294], [6.212, 5.38, -0.294], [10.871, 8.069, -0.294], [7.765, 2.69, -0.294], [9.318, 5.38, -0.294], [7.765, 0.897, 0.294], [9.318, 3.586, 0.294], [10.871, 6.276, 0.294], [1.553, 0.897, 0.294], [3.106, 3.586, 0.294], [4.659, 6.276, 0.294], [4.659, 0.897, 0.294], [6.212, 3.586, 0.294], [7.765, 6.276, 0.294], [7.765, 0.897, 2.193], [9.318, 3.586, 2.193], [10.871, 6.276, 2.193], [1.553, 0.897, 2.193], [3.106, 3.586, 2.193], [4.659, 6.276, 2.193], [4.659, 0.897, 2.193], [6.212, 3.586, 2.193], [7.765, 6.276, 2.193], [0.0, 0.0, 2.781], [10.871, 2.69, 2.781], [12.424, 5.38, 2.781], [7.765, 8.069, 2.781], [4.659, 2.69, 2.781], [6.212, 5.38, 2.781], [10.871, 8.069, 2.781], [7.765, 2.69, 2.781], [9.318, 5.38, 2.781], [-0.001, -0.002, 4.678], [10.875, 2.689, 4.67], [12.424, 5.384, 4.68], [7.766, 8.074, 4.67], [4.656, 2.689, 4.671], [6.206, 5.382, 4.673], [10.875, 8.067, 4.678], [7.766, 2.682, 4.671], [9.326, 5.382, 4.672], [7.766, 0.888, 5.301], [9.321, 3.583, 5.258], [10.876, 6.279, 5.306], [1.551, 0.897, 5.286], [3.106, 3.59, 5.287], [4.653, 6.28, 5.303], [4.663, 0.895, 5.283], [6.21, 3.582, 5.257], [7.766, 6.28, 5.252], [7.765, 6.283, 7.12], [9.324, 3.581, 7.129], [6.206, 3.578, 7.128], [3.106, 3.596, 7.176], [1.549, 0.898, 7.173], [4.665, 0.896, 7.17], [7.766, 0.882, 7.197], [10.882, 6.281, 7.208], [4.648, 6.284, 7.204], [7.768, 2.694, 7.73], [9.304, 5.372, 7.73], [6.225, 5.373, 7.717], [1.552, 2.694, 7.779], [7.767, 8.066, 7.764], [4.658, 2.689, 7.77], [6.203, 0.008, 7.847], [0.012, 0.011, 7.847], [3.107, 5.37, 7.853], [7.766, 2.74, 9.582], [9.257, 5.342, 9.584], [6.267, 5.339, 9.567], [7.77, 8.029, 9.633], [10.832, 2.723, 9.656], [4.703, 2.715, 9.648], [6.186, 0.019, 9.762], [0.038, 0.024, 9.762], [3.109, 5.35, 9.779], [9.302, 3.584, 10.265], [6.224, 3.583, 10.221], [10.793, 6.241, 10.249], [4.737, 6.249, 10.241], [7.756, 6.268, 10.251], [7.769, 0.957, 10.299], [4.582, 0.942, 10.347], [1.641, 0.943, 10.338], [3.116, 3.502, 10.356], [3.091, 1.829, 11.931], [7.81, 7.053, 12.176], [10.22, 5.897, 12.228], [5.358, 5.927, 12.212], [7.779, 1.734, 12.256], [10.003, 3.22, 12.255], [5.773, 3.324, 12.222], [5.284, 0.513, 12.268], [0.98, 0.493, 12.286], [3.207, 4.376, 12.297], [7.941, 4.566, 12.352], [12.476, 7.199, 12.494], [2.905, 0.473, 14.18], [9.85, 7.212, 14.35], [5.151, 7.23, 14.348], [7.461, 3.206, 14.388], [2.823, 3.102, 14.325], [5.126, 4.502, 14.336], [5.256, 1.878, 14.327], [9.84, 4.506, 14.395], [9.987, 1.819, 14.377], [7.64, 5.866, 14.365], [7.45, 0.542, 14.42], [12.293, 5.814, 14.423], [7.792, 1.848, 16.523], [10.108, 5.874, 16.516], [3.129, 1.801, 16.483], [5.465, 5.863, 16.501], [7.937, 7.24, 16.478], [5.625, 3.198, 16.495], [12.612, 7.228, 16.53], [10.296, 3.185, 16.523], [7.95, 4.516, 16.521], [5.609, 0.489, 16.495], [3.305, 4.462, 16.518], [0.958, 0.461, 16.525], [5.285, 1.842, 18.638], [7.618, 5.87, 18.655], [9.953, 1.82, 18.659], [12.288, 5.854, 18.65], [5.12, 7.218, 18.662], [2.795, 3.173, 18.653], [9.775, 7.231, 18.64], [7.449, 3.198, 18.67], [5.129, 4.514, 18.649], [2.791, 0.461, 18.65], [9.775, 4.496, 18.647], [7.448, 0.473, 18.668], [3.123, 1.817, 20.796], [5.466, 5.872, 20.805], [7.799, 1.836, 20.801], [10.128, 5.857, 20.764], [12.606, 7.214, 20.805], [10.28, 3.175, 20.797], [7.942, 7.213, 20.814], [5.632, 3.209, 20.782], [3.299, 4.495, 20.805], [0.953, 0.464, 20.822], [7.949, 4.508, 20.82], [5.623, 0.487, 20.767]]}, "structure_relaxed_in_r2scan": {"lattice_angstrom": [[9.318, 0.0, 0.0], [4.659, 8.069, 0.0], [2.462, 0.497, 37.791]], "species": ["Ni", "Ta", "Ta", "Ni", "Ta", "Ni", "Ni", "Ta", "Ni", "Ni", "Ni", "Ni", "Ni", "Ni", "Ta", "Ta", "Ta", "Ta", "Ni", "Ni", "Ni", "Ni", "Ni", "Ni", "Al", "Al", "Al", "Al", "Al", "Al", "Al", "Al", "Al", "N", "N", "N", "N", "N", "N", "N", "N", "N", "Al", "Al", "Al", "Al", "Al", "Al", "Al", "Al", "Al", "N", "N", "N", "N", "N", "N", "N", "N", "N", "Al", "Al", "Al", "Al", "Al", "Al", "Al", "Al", "Al", "N", "N", "N", "N", "N", "N", "N", "N", "N", "Al", "Al", "Al", "Al", "Al", "Al", "Al", "Al", "Al", "N", "N", "N", "N", "N", "N", "N", "N", "N", "Al", "Al", "Al", "Al", "Al", "Al", "Al", "Al", "Al", "N", "N", "N", "N", "N", "N", "N", "N", "N", "Al", "Al", "Al", "Al", "Al", "Al", "Al", "Al", "Al", "N", "N", "N", "N", "N", "N", "N", "N", "N", "Al", "Al", "Al", "Al", "Al", "Al", "Al", "Al", "Al", "N", "N", "N", "N", "N", "N", "N", "N", "N", "Al", "Al", "Al", "Al", "Al", "Al", "Al", "Al", "Al", "N", "N", "N", "N", "N", "N", "N", "N", "N", "Al", "Al", "Al", "Al", "Al", "Al", "Al", "Al", "Al", "N", "N", "N", "N", "N", "N", "N", "N", "N", "Ta", "Ni", "Ta", "Ta", "Ta", "Ni", "Ni", "Ni", "Ni", "Ni", "Ni", "Ni", "Ni", "Ni", "Ni", "Ni", "Ni", "Ni", "Ta", "Ni", "Ta", "Ta", "Ni", "Ta", "Ta", "Ta", "Ta", "Ta", "Ni", "Ni", "Ni", "Ni", "Ni", "Ni", "Ni", "Ni", "Ta", "Ta", "Ta", "Ta", "Ni", "Ni", "Ni", "Ni", "Ni", "Ni", "Ni", "Ni", "Ta", "Ta", "Ta", "Ta", "Ni", "Ni", "Ni", "Ni", "Ni", "Ni", "Ni", "Ni"], "cartesian_positions_angstrom": [[7.335, 6.749, -14.909], [2.863, 1.427, -14.876], [7.513, 1.366, -14.805], [7.363, 4.09, -14.837], [9.837, 5.392, -14.821], [2.727, 4.084, -14.813], [12.011, 6.761, -14.79], [5.196, 5.399, -14.799], [5.021, 0.028, -14.815], [0.364, 0.021, -14.792], [9.688, 2.723, -14.801], [5.067, 2.72, -14.758], [7.73, 8.068, -12.868], [7.777, 2.764, -12.769], [12.313, 5.426, -12.74], [7.678, 5.49, -12.777], [10.049, 1.351, -12.738], [5.285, 1.316, -12.71], [10.046, 6.738, -12.651], [5.38, 6.751, -12.633], [3.072, 2.739, -12.647], [10.053, 4.09, -12.608], [5.406, 4.085, -12.588], [7.724, 0.016, -12.579], [3.103, -0.004, -10.479], [9.394, 5.348, -10.356], [10.938, 8.004, -10.339], [10.892, 2.773, -10.337], [13.912, 8.011, -10.328], [6.13, 5.351, -10.325], [7.768, 2.688, -10.318], [4.637, 2.78, -10.328], [3.109, 5.373, -9.743], [7.765, 6.242, -9.8], [4.689, 0.914, -9.81], [1.527, 0.914, -9.795], [9.325, 3.589, -9.635], [6.207, 3.588, -9.633], [7.762, 0.891, -9.631], [10.848, 6.28, -9.565], [4.681, 6.286, -9.552], [3.104, 3.557, -9.548], [7.766, 6.262, -7.85], [4.671, 0.903, -7.853], [1.541, 0.904, -7.848], [9.313, 3.583, -7.759], [6.218, 3.582, -7.756], [7.764, 0.902, -7.757], [10.822, 6.301, -7.68], [4.707, 6.304, -7.671], [3.105, 3.528, -7.669], [7.766, 8.069, -7.257], [3.105, 5.379, -7.193], [6.24, 5.378, -7.155], [4.675, 2.664, -7.154], [6.197, 0.022, -7.158], [9.29, 5.378, -7.156], [10.854, 2.666, -7.151], [0.013, 0.025, -7.153], [7.765, 2.689, -7.154], [0.007, 0.014, -5.263], [10.861, 2.676, -5.262], [12.423, 5.38, -5.267], [7.766, 8.07, -5.318], [4.668, 2.675, -5.263], [6.229, 5.378, -5.263], [10.863, 8.082, -5.265], [7.765, 2.69, -5.268], [9.302, 5.378, -5.264], [7.764, 0.897, -4.674], [9.317, 3.586, -4.673], [10.869, 6.276, -4.69], [1.564, 0.89, -4.677], [3.106, 3.585, -4.691], [4.66, 6.276, -4.691], [4.649, 0.89, -4.677], [6.213, 3.586, -4.674], [7.765, 6.289, -4.677], [7.765, 0.897, -2.781], [9.318, 3.586, -2.781], [10.871, 6.276, -2.781], [1.553, 0.897, -2.781], [3.106, 3.586, -2.781], [4.659, 6.276, -2.781], [4.659, 0.897, -2.781], [6.212, 3.586, -2.781], [7.765, 6.276, -2.781], [0.0, 0.0, -2.193], [10.871, 2.69, -2.193], [12.424, 5.38, -2.193], [7.765, 8.069, -2.193], [4.659, 2.69, -2.193], [6.212, 5.38, -2.193], [10.871, 8.069, -2.193], [7.765, 2.69, -2.193], [9.318, 5.38, -2.193], [0.0, 0.0, -0.294], [10.871, 2.69, -0.294], [12.424, 5.38, -0.294], [7.765, 8.069, -0.294], [4.659, 2.69, -0.294], [6.212, 5.38, -0.294], [10.871, 8.069, -0.294], [7.765, 2.69, -0.294], [9.318, 5.38, -0.294], [7.765, 0.897, 0.294], [9.318, 3.586, 0.294], [10.871, 6.276, 0.294], [1.553, 0.897, 0.294], [3.106, 3.586, 0.294], [4.659, 6.276, 0.294], [4.659, 0.897, 0.294], [6.212, 3.586, 0.294], [7.765, 6.276, 0.294], [7.765, 0.897, 2.193], [9.318, 3.586, 2.193], [10.871, 6.276, 2.193], [1.553, 0.897, 2.193], [3.106, 3.586, 2.193], [4.659, 6.276, 2.193], [4.659, 0.897, 2.193], [6.212, 3.586, 2.193], [7.765, 6.276, 2.193], [0.0, 0.0, 2.781], [10.871, 2.69, 2.781], [12.424, 5.38, 2.781], [7.765, 8.069, 2.781], [4.659, 2.69, 2.781], [6.212, 5.38, 2.781], [10.871, 8.069, 2.781], [7.765, 2.69, 2.781], [9.318, 5.38, 2.781], [-0.003, -0.004, 4.684], [10.874, 2.687, 4.678], [12.424, 5.383, 4.686], [7.765, 8.074, 4.677], [4.654, 2.687, 4.679], [6.204, 5.381, 4.68], [10.873, 8.064, 4.684], [7.765, 2.682, 4.68], [9.324, 5.382, 4.68], [7.764, 0.888, 5.284], [9.322, 3.584, 5.249], [10.876, 6.277, 5.295], [1.549, 0.893, 5.276], [3.105, 3.591, 5.274], [4.653, 6.279, 5.293], [4.663, 0.893, 5.274], [6.208, 3.583, 5.248], [7.764, 6.279, 5.244], [7.765, 6.284, 7.125], [9.326, 3.578, 7.134], [6.201, 3.578, 7.133], [3.106, 3.592, 7.178], [1.546, 0.893, 7.179], [4.664, 0.889, 7.177], [7.765, 0.878, 7.191], [10.88, 6.28, 7.211], [4.646, 6.28, 7.208], [7.764, 2.691, 7.695], [9.3, 5.372, 7.711], [6.226, 5.374, 7.705], [1.555, 2.69, 7.751], [7.763, 8.063, 7.748], [4.654, 2.685, 7.742], [6.209, 0.005, 7.82], [0.004, 0.004, 7.821], [3.105, 5.368, 7.829], [7.762, 2.736, 9.559], [9.254, 5.335, 9.581], [6.266, 5.334, 9.572], [7.764, 8.04, 9.643], [10.828, 2.711, 9.65], [4.697, 2.703, 9.641], [6.182, 0.023, 9.759], [0.033, 0.025, 9.76], [3.106, 5.342, 9.777], [9.297, 3.577, 10.198], [6.222, 3.576, 10.173], [10.793, 6.238, 10.217], [4.733, 6.243, 10.22], [7.756, 6.267, 10.245], [7.766, 0.963, 10.276], [4.594, 0.931, 10.285], [1.62, 0.934, 10.286], [3.112, 3.503, 10.317], [3.088, 1.909, 11.961], [7.81, 7.094, 12.161], [10.225, 5.962, 12.205], [5.343, 5.966, 12.201], [7.772, 1.779, 12.233], [9.945, 3.259, 12.267], [5.756, 3.341, 12.223], [5.259, 0.573, 12.27], [0.986, 0.534, 12.28], [3.16, 4.463, 12.337], [7.894, 4.62, 12.345], [12.455, 7.276, 12.474], [2.957, 0.529, 14.154], [9.904, 7.252, 14.319], [5.209, 7.265, 14.329], [7.552, 3.228, 14.366], [2.918, 3.137, 14.329], [5.211, 4.57, 14.333], [5.31, 1.927, 14.326], [9.953, 4.589, 14.361], [10.037, 1.879, 14.358], [7.683, 5.91, 14.356], [7.529, 0.602, 14.411], [12.335, 5.87, 14.426], [7.786, 1.896, 16.53], [10.105, 5.924, 16.523], [3.124, 1.848, 16.495], [5.454, 5.911, 16.513], [7.896, 7.273, 16.491], [5.593, 3.239, 16.506], [12.57, 7.266, 16.542], [10.24, 3.22, 16.522], [7.915, 4.575, 16.527], [5.568, 0.546, 16.494], [3.268, 4.52, 16.527], [0.923, 0.518, 16.518], [5.329, 1.884, 18.647], [7.659, 5.913, 18.664], [9.993, 1.864, 18.665], [12.326, 5.899, 18.664], [5.186, 7.258, 18.672], [2.863, 3.206, 18.672], [9.843, 7.268, 18.651], [7.516, 3.233, 18.682], [5.198, 4.57, 18.664], [2.856, 0.516, 18.662], [9.847, 4.553, 18.658], [7.522, 0.532, 18.69], [3.109, 1.863, 20.809], [5.449, 5.92, 20.812], [7.782, 1.883, 20.819], [10.106, 5.904, 20.777], [12.555, 7.245, 20.835], [10.231, 3.213, 20.823], [7.89, 7.249, 20.835], [5.58, 3.244, 20.803], [3.267, 4.546, 20.83], [0.913, 0.52, 20.839], [7.903, 4.56, 20.841], [5.591, 0.537, 20.791]]}}, {"contact_face": "(101)", "contact_strains_percent": [5.4, -4.4], "area_angstrom2": 66.8, "formula": "Al72N72Ni41Ta20", "electron_barrier_eV": 2.25, "hole_barrier_eV": 3.36, "interface_energy_J_per_m2": 2.39, "rough_electron_barrier_at_the_opposite_face_eV": 2.98, "k_mesh": [4, 4, 1], "largest_force_eV_per_angstrom": 0.066, "relaxation_settled": true, "thickest_mixed_layer_angstrom": 0.0, "contact_atoms": 61, "contact_atoms_over_3.6_angstrom_from_the_semiconductors": 37, "structure_from_the_learned_potential": {"lattice_angstrom": [[6.212, 0.0, 0.0], [0.0, 10.759, 0.0], [-2.077, 0.73, 34.54]], "species": ["Ni", "Ni", "Ni", "Ni", "Ni", "Ta", "Ta", "Ta", "Ta", "Ta", "Ni", "Ni", "Ni", "Ni", "Ni", "Ni", "Ni", "Ni", "Al", "Al", "Al", "Al", "Al", "Al", "Al", "Al", "N", "N", "N", "N", "N", "N", "N", "N", "Al", "Al", "Al", "Al", "Al", "Al", "Al", "Al", "N", "N", "N", "N", "N", "N", "N", "N", "Al", "Al", "Al", "Al", "Al", "Al", "Al", "Al", "N", "N", "N", "N", "N", "N", "N", "N", "Al", "Al", "Al", "Al", "Al", "Al", "Al", "Al", "N", "N", "N", "N", "N", "N", "N", "N", "Al", "Al", "Al", "Al", "Al", "Al", "Al", "Al", "N", "N", "N", "N", "N", "N", "N", "N", "Al", "Al", "Al", "Al", "Al", "Al", "Al", "Al", "N", "N", "N", "N", "N", "N", "N", "N", "Al", "Al", "Al", "Al", "Al", "Al", "Al", "Al", "N", "N", "N", "N", "N", "N", "N", "N", "Al", "Al", "Al", "Al", "Al", "Al", "Al", "Al", "N", "N", "N", "N", "N", "N", "N", "N", "Al", "Al", "Al", "Al", "Al", "Al", "Al", "Al", "N", "N", "N", "N", "N", "N", "N", "N", "Ni", "Ni", "Ni", "Ta", "Ta", "Ta", "Ta", "Ta", "Ni", "Ni", "Ni", "Ni", "Ni", "Ni", "Ni", "Ni", "Ni", "Ni", "Ta", "Ta", "Ta", "Ta", "Ta", "Ni", "Ni", "Ni", "Ni", "Ni", "Ni", "Ni", "Ni", "Ni", "Ni", "Ta", "Ta", "Ta", "Ta", "Ta", "Ni", "Ni", "Ni", "Ni", "Ni"], "cartesian_positions_angstrom": [[0.178, 7.827, -14.736], [3.85, 9.855, -14.547], [1.471, 1.252, -14.427], [2.739, 5.485, -14.44], [5.036, 3.584, -14.42], [0.396, 5.447, -13.511], [1.464, 9.597, -13.49], [4.151, 7.478, -13.494], [5.413, 1.295, -13.422], [2.709, 3.141, -13.251], [3.276, 0.546, -12.73], [4.31, 5.028, -12.529], [5.276, 9.748, -12.525], [0.246, 7.643, -12.294], [2.321, 6.49, -12.207], [0.036, 3.411, -12.126], [1.167, 1.118, -11.952], [3.032, 8.917, -11.835], [6.204, 5.428, -10.388], [4.64, 2.676, -10.354], [4.746, 8.043, -10.297], [3.121, 0.055, -10.291], [6.116, 10.707, -10.27], [3.183, 5.37, -10.236], [1.539, 2.746, -10.233], [1.539, 8.016, -10.165], [1.505, 0.9, -9.748], [6.177, 3.623, -9.715], [3.134, 8.978, -9.701], [3.116, 3.571, -9.687], [4.638, 0.924, -9.644], [1.578, 6.212, -9.646], [4.699, 6.288, -9.627], [0.017, 8.962, -9.592], [1.53, 0.896, -7.771], [6.195, 3.603, -7.766], [3.118, 8.967, -7.754], [3.114, 3.583, -7.75], [4.65, 0.91, -7.742], [4.678, 6.28, -7.729], [1.562, 6.251, -7.729], [0.0, 8.963, -7.699], [1.544, 2.69, -7.215], [3.087, 0.005, -7.2], [1.57, 8.06, -7.182], [4.66, 2.696, -7.175], [6.205, 0.008, -7.176], [3.122, 5.369, -7.173], [4.654, 8.072, -7.157], [0.008, 5.374, -7.158], [0.004, 5.376, -5.254], [1.561, 8.067, -5.262], [-0.001, 0.005, -5.262], [1.55, 2.69, -5.278], [3.111, 5.375, -5.261], [4.657, 8.07, -5.252], [3.1, 10.762, -5.272], [4.66, 2.692, -5.263], [4.661, 6.274, -4.682], [6.216, 8.967, -4.691], [4.654, 0.896, -4.692], [6.213, 3.582, -4.686], [1.558, 6.275, -4.685], [3.105, 8.971, -4.685], [1.551, 0.9, -4.692], [3.102, 3.582, -4.691], [4.659, 6.276, -2.781], [6.212, 8.966, -2.781], [4.659, 0.897, -2.781], [6.212, 3.586, -2.781], [1.553, 6.276, -2.781], [3.106, 8.966, -2.781], [1.553, 0.897, -2.781], [3.106, 3.586, -2.781], [0.0, 5.38, -2.193], [1.553, 8.069, -2.193], [0.0, 0.0, -2.193], [1.553, 2.69, -2.193], [3.106, 5.38, -2.193], [4.659, 8.069, -2.193], [3.106, 10.759, -2.193], [4.659, 2.69, -2.193], [0.0, 5.38, -0.294], [1.553, 8.069, -0.294], [0.0, 0.0, -0.294], [1.553, 2.69, -0.294], [3.106, 5.38, -0.294], [4.659, 8.069, -0.294], [3.106, 10.759, -0.294], [4.659, 2.69, -0.294], [4.659, 6.276, 0.294], [6.212, 8.966, 0.294], [4.659, 0.897, 0.294], [6.212, 3.586, 0.294], [1.553, 6.276, 0.294], [3.106, 8.966, 0.294], [1.553, 0.897, 0.294], [3.106, 3.586, 0.294], [4.659, 6.276, 2.193], [6.212, 8.966, 2.193], [4.659, 0.897, 2.193], [6.212, 3.586, 2.193], [1.553, 6.276, 2.193], [3.106, 8.966, 2.193], [1.553, 0.897, 2.193], [3.106, 3.586, 2.193], [0.0, 5.38, 2.781], [1.553, 8.069, 2.781], [0.0, 0.0, 2.781], [1.553, 2.69, 2.781], [3.106, 5.38, 2.781], [4.659, 8.069, 2.781], [3.106, 10.759, 2.781], [4.659, 2.69, 2.781], [0.006, 5.386, 4.668], [1.553, 8.071, 4.675], [-0.005, -0.004, 4.667], [1.555, 2.689, 4.668], [3.117, 5.379, 4.677], [4.658, 8.071, 4.682], [3.097, 10.757, 4.676], [4.662, 2.685, 4.668], [4.67, 6.278, 5.289], [6.213, 8.971, 5.291], [4.655, 0.889, 5.283], [6.213, 3.589, 5.266], [1.561, 6.277, 5.276], [3.1, 8.968, 5.292], [1.537, 0.896, 5.286], [3.111, 3.577, 5.276], [0.012, 3.598, 7.138], [3.121, 3.572, 7.157], [1.576, 6.269, 7.158], [4.648, 0.882, 7.163], [1.512, 0.905, 7.168], [3.09, 8.972, 7.183], [6.203, 8.969, 7.181], [4.685, 6.281, 7.184], [3.129, 5.36, 7.748], [4.652, 8.088, 7.775], [4.698, 2.669, 7.766], [1.543, 2.701, 7.766], [3.068, 0.03, 7.776], [1.535, 8.057, 7.795], [0.041, 5.368, 7.792], [6.184, -0.002, 7.852], [3.201, 5.308, 9.618], [4.711, 2.667, 9.626], [2.976, 0.049, 9.638], [1.558, 2.76, 9.63], [4.63, 8.088, 9.664], [1.566, 8.047, 9.68], [0.094, 5.404, 9.686], [6.147, -0.0, 9.758], [4.721, 6.278, 10.105], [3.08, 9.03, 10.165], [3.162, 3.52, 10.18], [1.69, 6.23, 10.311], [1.439, 0.996, 10.322], [6.186, 8.947, 10.352], [4.534, 0.857, 10.408], [0.004, 3.612, 10.399], [3.684, 2.392, 11.798], [4.794, 6.427, 11.973], [2.618, 8.737, 11.984], [2.389, 6.33, 12.327], [1.369, 1.666, 12.347], [5.447, 4.095, 12.363], [0.165, 8.534, 12.398], [4.11, 10.74, 12.396], [2.892, 4.014, 13.295], [1.682, 10.351, 13.478], [5.406, 1.779, 13.478], [0.39, 6.005, 13.57], [4.213, 8.186, 13.595], [3.074, 1.555, 14.196], [5.616, 10.139, 14.273], [1.873, 7.952, 14.305], [0.703, 3.574, 14.282], [4.305, 5.809, 14.304], [0.83, 1.224, 15.336], [3.333, 9.862, 15.3], [2.103, 5.492, 15.308], [4.538, 3.412, 15.248], [5.817, 7.68, 15.344], [2.289, 3.08, 16.278], [4.701, 1.008, 16.222], [3.518, 7.408, 16.245], [6.011, 5.236, 16.18], [1.019, 9.579, 16.218], [3.744, 4.954, 17.225], [6.174, 2.848, 17.202], [4.949, 9.294, 17.252], [1.237, 7.104, 17.178], [2.422, 0.706, 17.266], [0.137, 0.414, 18.188], [2.631, 9.045, 18.114], [1.407, 4.687, 18.198], [3.906, 2.598, 18.192], [5.193, 6.817, 18.161], [1.618, 2.331, 19.219], [4.046, 0.241, 19.151], [2.88, 6.633, 19.038], [5.371, 4.391, 19.262], [0.425, 8.677, 19.12]]}, "structure_relaxed_in_r2scan": {"lattice_angstrom": [[6.212, 0.0, 0.0], [0.0, 10.759, 0.0], [-2.048, 0.86, 34.611]], "species": ["Ni", "Ni", "Ni", "Ni", "Ni", "Ta", "Ta", "Ta", "Ta", "Ta", "Ni", "Ni", "Ni", "Ni", "Ni", "Ni", "Ni", "Ni", "Al", "Al", "Al", "Al", "Al", "Al", "Al", "Al", "N", "N", "N", "N", "N", "N", "N", "N", "Al", "Al", "Al", "Al", "Al", "Al", "Al", "Al", "N", "N", "N", "N", "N", "N", "N", "N", "Al", "Al", "Al", "Al", "Al", "Al", "Al", "Al", "N", "N", "N", "N", "N", "N", "N", "N", "Al", "Al", "Al", "Al", "Al", "Al", "Al", "Al", "N", "N", "N", "N", "N", "N", "N", "N", "Al", "Al", "Al", "Al", "Al", "Al", "Al", "Al", "N", "N", "N", "N", "N", "N", "N", "N", "Al", "Al", "Al", "Al", "Al", "Al", "Al", "Al", "N", "N", "N", "N", "N", "N", "N", "N", "Al", "Al", "Al", "Al", "Al", "Al", "Al", "Al", "N", "N", "N", "N", "N", "N", "N", "N", "Al", "Al", "Al", "Al", "Al", "Al", "Al", "Al", "N", "N", "N", "N", "N", "N", "N", "N", "Al", "Al", "Al", "Al", "Al", "Al", "Al", "Al", "N", "N", "N", "N", "N", "N", "N", "N", "Ni", "Ni", "Ni", "Ta", "Ta", "Ta", "Ta", "Ta", "Ni", "Ni", "Ni", "Ni", "Ni", "Ni", "Ni", "Ni", "Ni", "Ni", "Ta", "Ta", "Ta", "Ta", "Ta", "Ni", "Ni", "Ni", "Ni", "Ni", "Ni", "Ni", "Ni", "Ni", "Ni", "Ta", "Ta", "Ta", "Ta", "Ta", "Ni", "Ni", "Ni", "Ni", "Ni"], "cartesian_positions_angstrom": [[0.181, 7.816, -14.785], [3.844, 9.812, -14.54], [1.473, 1.215, -14.557], [2.742, 5.439, -14.483], [5.007, 3.614, -14.536], [0.396, 5.42, -13.576], [1.42, 9.602, -13.477], [4.141, 7.446, -13.551], [5.406, 1.316, -13.511], [2.686, 3.108, -13.319], [3.237, 0.561, -12.775], [4.296, 5.02, -12.588], [5.318, 9.81, -12.534], [0.15, 7.577, -12.343], [2.282, 6.529, -12.271], [-0.011, 3.371, -12.258], [1.106, 1.147, -12.067], [3.098, 8.922, -11.891], [6.196, 5.416, -10.396], [4.665, 2.682, -10.342], [4.758, 8.044, -10.306], [3.1, 0.074, -10.326], [6.135, 10.72, -10.302], [3.166, 5.375, -10.286], [1.499, 2.727, -10.26], [1.538, 8.018, -10.218], [1.513, 0.899, -9.698], [6.178, 3.636, -9.663], [3.134, 8.982, -9.724], [3.099, 3.567, -9.716], [4.637, 0.92, -9.651], [1.569, 6.219, -9.651], [4.686, 6.286, -9.634], [0.034, 8.966, -9.596], [1.534, 0.895, -7.783], [6.197, 3.607, -7.766], [3.12, 8.971, -7.791], [3.108, 3.581, -7.789], [4.649, 0.905, -7.766], [4.674, 6.277, -7.754], [1.561, 6.254, -7.756], [0.008, 8.967, -7.725], [1.546, 2.692, -7.195], [3.092, -0.0, -7.186], [1.575, 8.061, -7.18], [4.653, 2.695, -7.172], [6.203, 0.008, -7.164], [3.118, 5.366, -7.172], [4.656, 8.074, -7.164], [0.007, 5.383, -7.147], [0.003, 5.38, -5.261], [1.564, 8.067, -5.276], [-0.002, 0.005, -5.269], [1.552, 2.691, -5.284], [3.11, 5.375, -5.274], [4.656, 8.071, -5.269], [3.101, 10.76, -5.28], [4.656, 2.692, -5.274], [4.659, 6.278, -4.675], [6.217, 8.965, -4.684], [4.654, 0.898, -4.681], [6.212, 3.584, -4.679], [1.559, 6.277, -4.677], [3.107, 8.971, -4.676], [1.552, 0.901, -4.681], [3.103, 3.585, -4.679], [4.659, 6.276, -2.781], [6.212, 8.966, -2.781], [4.659, 0.897, -2.781], [6.212, 3.586, -2.781], [1.553, 6.276, -2.781], [3.106, 8.966, -2.781], [1.553, 0.897, -2.781], [3.106, 3.586, -2.781], [0.0, 5.38, -2.193], [1.553, 8.069, -2.193], [0.0, 0.0, -2.193], [1.553, 2.69, -2.193], [3.106, 5.38, -2.193], [4.659, 8.069, -2.193], [3.106, 10.759, -2.193], [4.659, 2.69, -2.193], [0.0, 5.38, -0.294], [1.553, 8.069, -0.294], [0.0, 0.0, -0.294], [1.553, 2.69, -0.294], [3.106, 5.38, -0.294], [4.659, 8.069, -0.294], [3.106, 10.759, -0.294], [4.659, 2.69, -0.294], [4.659, 6.276, 0.294], [6.212, 8.966, 0.294], [4.659, 0.897, 0.294], [6.212, 3.586, 0.294], [1.553, 6.276, 0.294], [3.106, 8.966, 0.294], [1.553, 0.897, 0.294], [3.106, 3.586, 0.294], [4.659, 6.276, 2.193], [6.212, 8.966, 2.193], [4.659, 0.897, 2.193], [6.212, 3.586, 2.193], [1.553, 6.276, 2.193], [3.106, 8.966, 2.193], [1.553, 0.897, 2.193], [3.106, 3.586, 2.193], [0.0, 5.38, 2.781], [1.553, 8.069, 2.781], [0.0, 0.0, 2.781], [1.553, 2.69, 2.781], [3.106, 5.38, 2.781], [4.659, 8.069, 2.781], [3.106, 10.759, 2.781], [4.659, 2.69, 2.781], [0.004, 5.377, 4.673], [1.552, 8.065, 4.681], [-0.007, -0.008, 4.672], [1.553, 2.683, 4.676], [3.117, 5.368, 4.684], [4.654, 8.065, 4.686], [3.095, 10.752, 4.684], [4.66, 2.678, 4.674], [4.67, 6.27, 5.278], [6.21, 8.966, 5.271], [4.654, 0.884, 5.277], [6.21, 3.581, 5.263], [1.561, 6.266, 5.261], [3.099, 8.963, 5.284], [1.536, 0.892, 5.278], [3.111, 3.566, 5.277], [0.006, 3.583, 7.15], [3.122, 3.556, 7.176], [1.576, 6.252, 7.152], [4.646, 0.873, 7.171], [1.513, 0.897, 7.175], [3.087, 8.962, 7.192], [6.199, 8.955, 7.168], [4.686, 6.269, 7.185], [3.131, 5.348, 7.728], [4.653, 8.071, 7.747], [4.696, 2.654, 7.774], [1.539, 2.691, 7.765], [3.067, 0.022, 7.761], [1.526, 8.038, 7.748], [0.039, 5.355, 7.772], [6.186, -0.02, 7.817], [3.208, 5.304, 9.616], [4.705, 2.637, 9.668], [2.982, 0.027, 9.652], [1.548, 2.76, 9.653], [4.622, 8.075, 9.657], [1.553, 8.031, 9.647], [0.087, 5.407, 9.682], [6.143, -0.025, 9.736], [4.719, 6.273, 10.095], [3.06, 8.993, 10.076], [3.158, 3.518, 10.163], [1.694, 6.23, 10.26], [1.427, 0.983, 10.3], [6.195, 8.93, 10.303], [4.554, 0.821, 10.372], [-0.007, 3.628, 10.393], [3.538, 2.542, 11.862], [4.795, 6.491, 11.986], [2.644, 8.88, 11.929], [2.333, 6.464, 12.254], [1.291, 1.578, 12.325], [5.489, 4.144, 12.351], [0.18, 8.597, 12.35], [4.15, 10.89, 12.424], [2.893, 4.225, 13.297], [1.74, 10.379, 13.515], [5.37, 1.922, 13.51], [0.419, 6.031, 13.576], [4.227, 8.336, 13.543], [3.035, 1.71, 14.191], [5.633, 10.282, 14.284], [1.902, 8.009, 14.341], [0.76, 3.626, 14.264], [4.321, 5.951, 14.325], [0.848, 1.333, 15.365], [3.375, 9.962, 15.332], [2.136, 5.613, 15.317], [4.551, 3.551, 15.269], [5.83, 7.809, 15.309], [2.309, 3.199, 16.293], [4.724, 1.125, 16.215], [3.556, 7.508, 16.304], [6.029, 5.358, 16.188], [1.054, 9.681, 16.217], [3.765, 5.069, 17.263], [6.19, 2.966, 17.204], [4.982, 9.418, 17.265], [1.249, 7.263, 17.144], [2.454, 0.829, 17.239], [0.189, 0.498, 18.226], [2.642, 9.164, 18.144], [1.417, 4.814, 18.19], [3.925, 2.69, 18.196], [5.215, 6.934, 18.166], [1.638, 2.462, 19.218], [4.088, 0.324, 19.136], [2.892, 6.76, 19.05], [5.381, 4.488, 19.271], [0.454, 8.754, 19.148]]}}], "run_times": ["structure search with the learned potential PET-MAD, 3 runs (189 to 246 atoms): 639 to 1,615 s each on 16 vCPUs (AMD EPYC, Intel Xeon).", "r²SCAN relaxation in our DFT code, 2 runs (205 to 246 atoms): 235 to 404 s each on 16 vCPUs (AMD EPYC).", "r²SCAN single point in our DFT code (246 atoms): 1,233 s on 60 vCPUs (Intel Xeon).", "r²SCAN single point in our DFT code (205 atoms): 252 s on 16 vCPUs (Intel Xeon)."]}